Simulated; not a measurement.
{"material": "amorphous Cu₃₁Zr₂₇Zn₂₆Si₁₆", "nominal_atomic_percent": {"Cu": 31.0, "Si": 16.0, "Zn": 26.0, "Zr": 27.0}, "how_its_cells_were_made": "The learned potential PET-MAD-S 1.6 cooled 6 melts of about 100 atoms (starting temperature 1900 to 2200 K) at 21 to 24 K/ps, with its pressure corrected to DFT's, to 45% of their starting temperature, and then to 300 K in a few ps. VASP, in r²SCAN at one k-point, without spin, then relaxed each glass's atoms and volume at 0 K. So fast a quench leaves more disorder than a real glass has, and the composition may really crystallise or unmix.", "cell": "Number 4 of 6. One cell's values scatter about the glass's.", "atoms_in_the_cell": {"Cu": 32, "Si": 16, "Zn": 27, "Zr": 28}, "structure": {"method": "A learned potential's quench, relaxed in r²SCAN by VASP.", "cubic_cell_side_angstrom": 11.741, "positions_angstrom": {"Cu": [[4.64, 5.6, 3.29], [9.68, 5.52, 1.42], [4.07, 5.68, 10.86], [10.03, 2.12, 3.57], [7.48, 4.61, 0.1], [11.74, 0.22, 7.66], [8.26, 0.95, 6.76], [5.2, 2.85, 3.12], [6.72, 2.6, 1.3], [0.24, 4.06, 9.32], [8.01, 7.34, 2.02], [7.4, 10.64, 10.44], [0.78, 2.6, 6.83], [9.54, 10.85, 6.35], [4.74, 1.06, 1.29], [1.53, 11.35, 2.76], [11.72, 5.32, 11.72], [7.2, 5.05, 2.66], [4.69, 10.78, 7.0], [7.62, 2.72, 3.61], [0.31, 5.94, 3.54], [2.87, 1.58, 11.57], [6.47, 6.4, 7.52], [8.3, 2.3, 11.15], [10.37, 5.98, 5.75], [6.37, 5.63, 9.89], [10.53, 7.75, 1.26], [9.68, 4.44, 10.69], [9.73, 8.4, 6.0], [8.66, 9.0, 11.59], [1.61, 2.02, 1.86], [11.5, 3.85, 4.91]], "Si": [[0.8, 7.77, 0.08], [9.05, 9.44, 2.16], [11.47, 0.07, 9.93], [8.35, 0.68, 4.49], [1.49, 10.02, 4.69], [6.54, 0.65, 11.7], [3.98, 7.94, 2.32], [3.2, 4.25, 9.0], [7.87, 8.26, 7.25], [10.96, 4.32, 7.21], [2.65, 10.96, 8.18], [11.35, 0.82, 2.02], [7.72, 3.71, 9.36], [2.54, 6.56, 4.25], [4.41, 1.21, 8.08], [9.29, 0.28, 10.71]], "Zn": [[9.13, 3.21, 1.54], [6.02, 7.74, 3.43], [4.56, 6.23, 5.76], [1.84, 11.23, 11.53], [3.86, 8.97, 8.91], [5.31, 4.75, 1.1], [8.47, 6.69, 11.17], [10.61, 7.65, 10.29], [5.97, 4.2, 4.9], [5.54, 8.56, 6.35], [3.56, 1.01, 3.48], [10.58, 1.46, 5.91], [10.01, 7.56, 3.66], [0.68, 1.69, 4.11], [11.73, 3.89, 2.31], [9.45, 4.67, 3.77], [11.57, 7.49, 7.71], [3.54, 3.26, 1.46], [6.11, 0.1, 3.14], [7.08, 10.54, 7.45], [3.22, 2.92, 6.75], [3.57, 10.65, 1.5], [6.0, 7.04, 0.39], [4.17, 6.56, 8.39], [2.05, 3.85, 11.16], [11.73, 9.8, 6.69], [0.3, 7.76, 5.16]], "Zr": [[1.62, 6.42, 9.71], [7.67, 6.48, 5.13], [7.66, 9.77, 4.47], [11.05, 10.34, 0.45], [8.43, 3.58, 6.31], [6.25, 9.76, 1.17], [3.45, 8.39, 11.48], [1.01, 9.43, 9.51], [10.71, 10.8, 3.94], [9.59, 9.9, 8.86], [2.58, 8.5, 6.61], [2.37, 5.82, 1.48], [10.02, 2.2, 8.74], [5.58, 3.94, 7.68], [5.66, 1.36, 5.6], [9.07, 6.0, 8.4], [1.31, 8.51, 2.58], [6.97, 1.11, 8.91], [1.87, 1.69, 9.17], [1.78, 5.35, 6.77], [11.33, 2.32, 11.57], [5.14, 2.87, 10.61], [4.47, 11.26, 10.33], [2.64, 3.78, 4.21], [4.2, 9.93, 4.18], [8.64, 0.34, 1.69], [6.42, 8.39, 9.62], [2.31, 0.45, 5.93]]}}, "density": {"method": "The volume that VASP's r²SCAN gave after the learned potential's quench.", "known_error": "Against 31 measured amorphous metals it was 3% high on average, and its root-mean-square error in a change was 9%.", "g_per_cm3": 6.98}, "resistivity": {"method": "Calculated by the Kubo–Greenwood formula, in r²SCAN without spin, by our plane-wave PAW DFT code, at 500 eV on a shifted 3×3×3 mesh. The formula's delta function is broadened to a half-width of 0.1 eV at 1/e of its height. The conductivity is averaged over the axes. The structure is VASP's relaxed one, with no thermal motion, so the temperature enters only by the Fermi function. Spin–orbit coupling, localisation beyond the cell, and a real sample's impurities, voids and surfaces are left out.", "known_error": "It narrowly missed our bar on 93 measured amorphous metals with under 40% of Mn, Fe and Co. It was about 10% low on average, and the root-mean-square error of the logarithm was 26% (32% among films), against 53% for one constant. By a split made afterwards, the 71 that are based on transition metals give 21% against 28%, with 83% of clearly different pairs in the right order, where our bar is 85%. All ten that measure over 300 µΩ cm came out at 0.4 to 0.7 of that. Only one of the 93 held nitrogen, and none was a boride or phosphide of an early transition metal.", "cautions": ["Some of these results are doubtful; see the notes after them."], "at_300_k_microohm_cm": 201.0, "at_other_broadenings_microohm_cm": {"0.05 eV": 197.0, "0.2 eV": 203.0, "0.4 eV": 193.0}, "notes_on_the_results": {"cautions": ["In this cell, Bragg reflections are stronger than in most of our glasses, and such partial order can lower the resistivity.", "The ten checked alloys that were calculated at over 200 µΩ cm came out at 0.5 to 1.4 of their measured values, and mostly too low."]}}, "density_of_states": {"method": "Our sums over the same levels, in r²SCAN without spin, by our plane-wave PAW DFT code, each broadened by exp(−x²/s²) with s = 0.15 eV, and counting both spins.", "known_error": "It wasn't checked against measurements. A measured Sommerfeld coefficient is larger than the bare one, by the electrons' coupling to vibrations and spins.", "at_the_fermi_level_per_ev_and_atom": 0.47}, "run_times": ["r²SCAN ground state and Kubo–Greenwood sums in our DFT code (103 atoms): 272 s on 16 vCPUs (AMD EPYC)."]}